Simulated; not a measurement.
{"formula": "CoSb2F8", "space_group": "C2/m", "property": "band gap", "method": {"name": "HSE06, without phonons or spin–orbit coupling, but for the values that name the coupling", "program": "dft", "known_error": "In our tests on 44 magnetic insulators of 3d metals, HSE06 missed the measured gap, mostly an edge of absorption, by 0.7 eV on average, and was usually too wide."}, "notes": ["HSE06's band edges were sought on its k-mesh, at points where the ground state's bands lie at or near their edges, and where its own levels pointed to a narrower gap. So a place that symmetry doesn't fix is usually taken from those bands, and is only rough.", "Excitations within a partly filled d shell can absorb light far below this gap.", "That is with the moments along c, and is only an estimate, since a magnet's band edges may be other states in the two methods.", "Coordinates of k are in the reciprocal axes of the conventional cell.", "The remaining notes are on the crystal's structure and ground state.", "r²SCAN+U+rVV10 can choose the wrong magnetic order, or give one to a crystal that really has none."], "caution": "The crystal's structure or ground state is in some doubt; see the notes after the results.", "values": {"band_gap_eV": 4.56, "gap_type": "direct", "valence_top_at": "near k = (0.99, 0.41, −0.5)", "conduction_bottom_at": "near k = (0.99, 0.41, −0.5)", "least_direct_gap_eV": 4.56, "band_gap_with_spin_orbit_eV": 4.54, "sizes_of_the_largest_moments_within_atomic_spheres_μB": {"Co": 2.63}}, "structure": {"cell": {"a": 14.966, "b": 5.107, "c": 4.907, "beta": 102.97}, "sites": [["Co", "2a", 0, 0, 0], ["Sb", "4i", 0.1806, 0, 0.7456], ["F", "4i", 0.0762, 0, 0.3829], ["F", "4i", 0.2449, 0, 0.169], ["F", "8j", 0.0957, 0.242, 0.8735]], "relaxed_in": "r²SCAN+U+rVV10 (U = 2.3 eV on Co)", "starting_structure": "a calculated one from the Alexandria database"}, "ground_state": {"method": "r²SCAN+U+rVV10", "program": "dft", "energy_above_hull_meV_per_atom": 108, "band_gap_eV": 3.66, "band_gap_with_spin_orbit_eV": 3.65, "magnetic_order": "ferromagnetic", "kind_of_order_is_decided_in_this_method": false}, "notes_on_the_results": {"notes": ["Both edges belong to the minority spin.", "The gap with spin–orbit coupling is HSE06's, less the 0.02 eV that the coupling takes from the gap in r²SCAN+U+rVV10 on this structure.", "The remaining notes are on the crystal's structure and ground state.", "The magnetic order is undecided, since the lowest states are too close to rank with confidence.", "The gap depends on the order: in r²SCAN+U+rVV10 and on the same k-points, another state, with opposed spins and no net moment, has a gap that is 0.15 eV wider."]}, "run_times": {"this_property": ["HSE06 single point with band energies (11 atoms, 36 k-points, bands at 4 k-points, spin-polarised): 25 s on 16 vCPUs (AMD EPYC)."]}}